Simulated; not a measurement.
{"formula": "KSc(CO3)2", "space_group": "R-3", "property": "effective masses", "method": {"name": "r²SCAN without spin–orbit coupling or phonons, as the bare bands' conductivity masses, averaged over each edge's carriers at 300 K", "program": "The DFT code and BoltzTraP2 26.3.1", "known_error": "We have no test on bands as narrow as its holes', whose masses depend strongly on the functional, and whose real carriers often hop as small polarons, while in our tests the electrons' masses of 12 semiconductors were 8% off HSE06's."}, "notes": ["A carrier's mass is the harmonic mean over directions.", "The distance to the next band is the least at one k-point, among the states within 0.1 eV of the edge.", "Coordinates of k are in the reciprocal axes of the conventional cell.", "The remaining notes are on the crystal's structure and ground state.", "The gap in r²SCAN is typically 20 to 30% too narrow, by our tests."], "caution": "The crystal's structure or ground state is in some doubt; see the notes after the results.", "values": {"electron_mass_mₑ": 1.3, "electron_masses_by_direction_mₑ": {"in the ab plane": 1.0, "along c": 2.9}, "electron_density_of_states_mass_mₑ": 1.4, "effective_density_of_conduction_states_at_300_K_per_cm3": 4.1e+19, "conduction_bottom_at": "zone-boundary point k = (0, 0, 1.5)", "distance_to_the_next_conduction_band_eV": 0.79, "hole_mass_mₑ": 11, "hole_masses_by_direction_mₑ": {"in the ab plane": 7.7, "along c": 40}, "hole_density_of_states_mass_mₑ": 20, "effective_density_of_valence_states_at_300_K_per_cm3": 2.2e+21, "valence_top_at": "zone-boundary point k = (0, 0, 1.5)", "distance_to_the_next_valence_band_eV": 0.0}, "structure": {"cell": {"a": 5.037, "c": 17.451}, "sites": [["K", "3a", 0, 0, 0], ["Sc", "3b", 0, 0, 0.5], ["C", "6c", 0, 0, 0.235], ["O", "18f", 0.0498, 0.4574, 0.9028]], "relaxed_in": "r²SCAN", "starting_structure": "a calculated one, made by putting other elements into a structure from the Materials Project or the Crystallography Open Database and relaxing it with the learned potential PET-OMat"}, "ground_state": {"method": "r²SCAN", "program": "dft", "energy_above_hull_meV_per_atom": 0, "magnetic_order": "none"}, "notes_on_the_results": {"notes": ["The remaining notes are on the crystal's structure and ground state.", "Learned potentials relaxed some other structures of this formula and put them higher, and DFT didn't calculate them, so one may still be lower."]}, "run_times": {"this_property": ["r²SCAN single point with band energies, 2 runs (10 atoms, 81 k-points): 6 s (bands at 42 k-points) and 7 s (bands at 78 k-points) on 4 vCPUs (AMD EPYC).", "r²SCAN single point with band energies, 3 runs (10 atoms, 81 k-points): from 7 s (bands at 283 k-points) to 8 s (bands at 320 k-points) on 16 vCPUs (AMD EPYC), summing to 22 s.", "BoltzTraP2, band interpolation and Boltzmann transport (10 atoms, 3 bands, 383 irreducible k-points): 8 s on 4 vCPUs (AMD EPYC).", "Together these used 7.3 vCPU-minutes."]}}